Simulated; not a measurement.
{"formula": "Ca2MgPd4As3", "space_group": "P-4m2", "property": "relaxed structure and formation energy", "method": {"name": "r²SCAN", "program": "dft", "known_error": "On compounds other than oxides and halides in our tests, it missed measured formation enthalpies by 0.06 eV per atom and volumes by 1.6% on average. Its competing phases and elements may have used any of our builds. Put on one zero, their energies agreed within 0.13 meV per atom in nine of ten, but about one magnetic run in fifty ended in another state."}, "notes": ["A learned potential took the relaxation's first steps, and DFT finished it. No distortion of lower symmetry was looked for, except any that an order of spins or orbitals brings, so the crystal may be unstable against one.", "The hull is built from a list of measured and predicted phases of these elements, in the same method. Most of those were relaxed by a learned potential and then loosely by DFT, which in a few left the potential's cell as it was.", "In our tests the cohesive energies of 22 transition metals missed by 0.4 eV per atom on average, and a compound carries its elements' errors in proportion.", "The states at the Fermi level are averaged over about 0.1 eV.", "A label such as Pd1 counts that element's sites, in the structure's order.", "Our list of phases has no other structure of this formula, so none was compared."], "structure": {"cell": {"a": 4.151, "c": 11.017}, "sites": [["Ca", "2g", 0, 0.5, 0.2664], ["Mg", "1a", 0, 0, 0], ["Pd", "1c", 0.5, 0.5, 0.5], ["Pd", "1d", 0, 0, 0.5], ["Pd", "2g", 0, 0.5, 0.8548], ["As", "1b", 0.5, 0.5, 0], ["As", "2g", 0, 0.5, 0.6348]], "relaxed_in": "r²SCAN", "before_relaxation": {"source": "a calculated one from the Alexandria database", "space_group": "P-4m2", "cell": {"a": 4.211, "c": 10.979}, "sites": [["Ca", "2g", 0, 0.5, 0.266], ["Mg", "1a", 0, 0, 0], ["Pd", "1c", 0.5, 0.5, 0.5], ["Pd", "1d", 0, 0, 0.5], ["Pd", "2g", 0, 0.5, 0.856], ["As", "1b", 0.5, 0.5, 0], ["As", "2g", 0, 0.5, 0.6332]]}}, "values": {"formation_energy_eV_per_atom": -0.831, "energy_above_hull_meV_per_atom": 64, "cohesive_energy_eV_per_atom": 3.92, "band_gap_eV": 0.0, "states_at_fermi_level_per_eV_per_atom": 0.47, "unenhanced_sommerfeld_coefficient_mJ_per_K2_per_mol_of_atoms": 1.11, "density_g_per_cm3": 6.6, "volume_Å3_per_atom": 18.99, "magnetic_order": "none", "dimensions_of_bonding": 3, "is_polar": false, "nearest_neighbours_Å": {"Pd–As": 2.42, "Mg–Pd": 2.62, "Ca–As": 3.13}, "neighbours": {"Ca": "6 As (4 at 3.13 and 2 at 3.59 Å), 8 Pd (4 at 3.22 and 4 at 3.31 Å) and 2 Mg at 3.59 Å [CaAs₆ trigonal prism; 1 more As at 4.06 Å]", "Mg": "4 Pd at 2.62 Å and 4 As at 2.94 Å", "Pd1 and Pd2": "4 As at 2.55 Å, 4 Pd at 2.94 Å and 4 Ca at 3.31 Å [PdAs₄ tetrahedron]", "Pd3": "3 As (1 at 2.42 and 2 at 2.62 Å) and 2 Mg at 2.62 Å [PdAs₃, flat, with angles of 105 and 128°]", "As1": "4 Pd at 2.62 Å, 4 Mg at 2.94 Å and 4 Ca at 3.59 Å", "As2": "5 Pd (1 at 2.42 and 4 at 2.55 Å) and 4 Ca at 3.13 Å"}, "lowest_mixture_of_other_formulas": [{"formula": "Ca3Pd4As4", "space_group": "Pmmm", "share_of_atoms": 0.55, "formation_energy_eV_per_atom": -0.964, "structure_is_by_analogy": true}, {"formula": "Mg2Pd5As", "space_group": "Pbam", "share_of_atoms": 0.267, "formation_energy_eV_per_atom": -0.615, "structure_is_from": "Alexandria"}, {"formula": "CaPdAs", "space_group": "P-6m2", "share_of_atoms": 0.1, "formation_energy_eV_per_atom": -1.058, "structure_is_by_analogy": true}, {"formula": "CaMg2As2", "space_group": "P-3m1", "share_of_atoms": 0.083, "formation_energy_eV_per_atom": -1.137, "structure_is_from": "the Materials Project"}], "energy_above_that_mixture_meV_per_atom": 64}, "notes_on_the_results": {"notes": ["Through its 6 As, Ca shares faces with 2 Ca, edges with 2 Ca, 2 Mg and 9 Pd, and corners with 8 Ca (Ca–As–Ca 132 to 139°), 4 Mg and 10 Pd. Through its 4 As, Mg shares edges with 4 Ca, 4 Mg and 4 Pd, and corners with 8 Ca, 4 Mg (Mg–As–Mg 180°) and 8 Pd. Through their 4 As, Pd1 and Pd2 each share edges with 4 Ca and 4 Pd, and corners with 8 Ca and 8 Pd (Pd–As–Pd 109 to 126°). Through its 3 As, Pd3 shares edges with 5 Ca and 2 Mg, and corners with 2 Ca, 4 Mg and 10 Pd (Pd–As–Pd 105 to 126°).", "The formation energy is relative to fcc Ca, hcp Mg, fcc Pd (ferromagnetic in r²SCAN, unlike the real metal; the moments lower that metal by about 10 meV per Pd atom) and black As (not its usual form).", "No lower state came from starting with parallel or opposed spins."]}, "run_times": {"relaxation_and_ground_state": ["The learned potential PET-MAD, first guess at the structure, which DFT may not use (10 atoms): 16 s on 4 vCPUs (AMD EPYC).", "r²SCAN single point, 9 runs (10 atoms): from 14 s (196 k-points, light settings) to 27 s (432 k-points) on 4 vCPUs (AMD EPYC), summing to 3.0 min.", "r²SCAN single point, 3 runs (20 atoms, spin-polarised, light settings): from 25 s (108 k-points) to 38 s (128 k-points) on 16 vCPUs (AMD EPYC), summing to 96 s.", "r²SCAN relaxation (10 atoms, 196 k-points, 5 steps): 29 s on 4 vCPUs (AMD EPYC).", "r²SCAN single point with band energies (10 atoms, 256 k-points, bands at 115 k-points): 13 s on 16 vCPUs (AMD EPYC).", "Together these used 44 vCPU-minutes."]}}